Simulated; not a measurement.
{"formula": "Zr3ZnO", "space_group": "Cmcm", "property": "relaxed structure and formation energy", "method": {"name": "r²SCAN", "program": "dft", "known_error": "On compounds other than oxides and halides in our tests, it missed measured formation enthalpies by 0.06 eV per atom and volumes by 1.6% on average. Its competing phases and elements may have used one too. Put on one zero, their energies agreed within 0.13 meV per atom in nine of ten, but about one magnetic run in fifty ended in another state."}, "notes": ["A learned potential took the relaxation's first steps, and DFT finished it. No distortion of lower symmetry was looked for, except any that an order of spins or orbitals brings, so the crystal may be unstable against one.", "The hull is built from a list of measured and predicted phases of these elements, in the same method. Most of those were relaxed by a learned potential and then loosely by DFT, which in a few left the potential's cell as it was.", "In our tests the cohesive energies of 22 transition metals missed by 0.4 eV per atom on average, and a compound carries its elements' errors in proportion.", "The states at the Fermi level are averaged over about 0.1 eV.", "A label such as Zr1 counts that element's sites, in the structure's order.", "The formation energy is relative to ω-Zr (lower in r²SCAN than its usual form), hcp Zn and O₂ molecules.", "Our list of phases has no other structure of this formula, so none was compared."], "structure": {"cell": {"a": 3.402, "b": 11.254, "c": 8.848}, "sites": [["Zr", "4c", 0, 0.0522, 0.25], ["Zr", "8f", 0, 0.3696, 0.0459], ["Zn", "4c", 0, 0.7483, 0.25], ["O", "4a", 0, 0, 0]], "relaxed_in": "r²SCAN", "before_relaxation": {"source": "a calculated one from the Open Quantum Materials Database", "space_group": "Cmcm", "cell": {"a": 3.412, "b": 11.285, "c": 8.887}, "sites": [["Zr", "4c", 0, 0.0505, 0.25], ["Zr", "8f", 0, 0.3696, 0.0461], ["Zn", "4c", 0, 0.7473, 0.25], ["O", "4a", 0, 0, 0]]}}, "values": {"formation_energy_eV_per_atom": -1.332, "energy_above_hull_meV_per_atom": 0, "cohesive_energy_eV_per_atom": 5.61, "band_gap_eV": 0.0, "states_at_fermi_level_per_eV_per_atom": 0.63, "unenhanced_sommerfeld_coefficient_mJ_per_K2_per_mol_of_atoms": 1.47, "density_g_per_cm3": 6.96, "volume_Å3_per_atom": 16.94, "magnetic_order": "none", "dimensions_of_bonding": 3, "is_polar": false, "nearest_neighbours_Å": {"Zr–O": 2.28, "Zr–Zn": 2.79}, "neighbours": {"Zr1": "2 O at 2.29 Å (150° apart), 3 Zn (2 at 2.79 and 1 at 3.42 Å) and 10 Zr (4 at 3.22, 4 at 3.24 and 2 at 3.40 Å)", "Zr2": "2 O at 2.28 Å (96° apart), 3 Zn (2 at 2.83 and 1 at 2.94 Å) and 10 Zr at 3.04 to 3.61 Å", "Zn": "9 Zr (8 at 2.79 to 2.94 and 1 at 3.42 Å) and 2 Zn at 3.40 Å", "O": "6 Zr (4 at 2.28 and 2 at 2.29 Å) [OZr₆ octahedron, angles 84 to 96°]"}, "lowest_mixture_of_other_formulas": [{"formula": "Zr2O", "space_group": "P-31m", "share_of_atoms": 0.6, "formation_energy_eV_per_atom": -1.985, "structure_is_from": "OQMD"}, {"formula": "ZrZn", "space_group": "Pm-3m", "share_of_atoms": 0.4, "formation_energy_eV_per_atom": -0.322, "structure_is_from": "the Materials Project"}], "energy_above_that_mixture_meV_per_atom": -12}, "notes_on_the_results": {"notes": ["The relaxed crystal is itself among the listed phases, one from OQMD.", "No lower state came from starting with parallel or opposed spins."]}, "run_times": {"relaxation_and_ground_state": ["The learned potential PET-MAD, first guess at the structure, which DFT may not use (10 atoms): 10 s on 4 vCPUs (AMD EPYC).", "r²SCAN single point, 9 runs (10 atoms): from 10 s (81 k-points, spin-polarised) to 33 s (192 k-points, spin-polarised, light settings) on 4 vCPUs (AMD EPYC), summing to 3.1 min.", "r²SCAN single point, 3 runs (spin-polarised, light settings): from 8 s to 11 s (both of those: 20 atoms, 96 k-points) on 16 vCPUs (AMD EPYC), summing to 28 s.", "r²SCAN relaxation (10 atoms, 288 k-points, 6 steps): 9 s on 16 vCPUs (AMD EPYC).", "r²SCAN single point with band energies (10 atoms, 288 k-points, bands at 238 k-points): 9 s on 16 vCPUs (AMD EPYC).", "Together these used 25 vCPU-minutes."]}}